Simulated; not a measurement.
{"property": "migration barrier of a dopant or an impurity", "host": "Pt", "host_structure": "fcc", "guest": "He", "defect": "interstitial He", "definition": "The highest point of the lowest path that was found on which the guest can travel without end in at least one direction, counted from the defect's lowest form (a form is a relaxed local minimum). As for diffusion in equilibrium, the path needn't pass through that form, though a guest that starts there has to get out of it first. The guest may take a host atom's site while that atom stays beside it (within 3.3 Å for the lowest form, unless the path has a lower one, and about 4.7 Å on the way). It leaves out the energy to form the defect, and any trapping at others.", "method": "Plane-wave PAW DFT in our DFT code, on the host's r²SCAN lattice, with the supercell fixed and all atoms free. Forms were relaxed from many starts and joined by climbing-image elastic bands, in r²SCAN at 420 eV, in 108 sites with 2×2×2 k-points. In all it took 7 relaxations and 7 bands in r²SCAN. r²SCAN's barrier is from single points on the deciding structures, at 520 eV with 4×4×4 k-points. It has no spin polarisation. There is no zero-point, thermal, spin–orbit or added dispersion term.", "known_errors": "r²SCAN missed 13 measured barriers of H, C, N and O in elemental metals by 0.18 eV on average (at worst 0.60 too high). No compound was checked. The search can miss a lower form or path. A second one, with other random starts and twice the effort, moved 3 of 97 barriers by over 0.1 eV. VASP, on the same structures, came within 0.02 eV of 18 r²SCAN barriers of closed-shell defects in hosts with a gap, on average, and 0.11 at worst.", "migration_barrier_eV": {"r2SCAN": 0.03}, "r2SCAN_barrier_is_for_travel": "in all three dimensions", "directions": {"about": "These are r²SCAN's as relaxed, and those by extent count from form A. Directions and planes are in the conventional cell, and stand for their equivalents, which together may span more dimensions than one path does. All but the lowest had a lighter search, and so are upper bounds.", "r2SCAN_barriers_by_extent_of_travel_eV": {"in all three dimensions": 0.03}}, "path": {"about": "Structures and energies here are r²SCAN's as relaxed, before the final single points, and energies count from form A. A letter stands for all of a form's copies by symmetry, and a hop may be taken either way. Up to five of the lowest forms are listed, with those on the path. Other atoms than those named may lie well off their sites.", "forms": {"A": {"r2SCAN_energy_eV": 0.0, "is": "He between the sites. Nearest to the guest are 2 Pt at 1.79 Å."}, "B": {"r2SCAN_energy_eV": -0.04, "is": "He between the sites. Nearest to the guest are 6 Pt at 2.12 to 2.18 Å."}}, "hops": [{"hop": 1, "between": ["B", "A"], "largest_moves": "He by 1.3 Å", "r2SCAN_energies_along_it_eV": [-0.04, -0.02, 0.03, 0.01, 0.0], "is_the_highest": true}], "a_sequence_of_hops_that_repeats": [1, 1], "at_the_highest_saddle": "Nearest to the guest are 2 Pt at 1.88 Å and 2 Pt at 2.25 Å."}, "r2SCAN_as_relaxed_by_sites_in_the_supercell_eV": {"108": 0.07}, "structures": {"about": "The cells are the host's r²SCAN ones. The atoms are those within 4.5 Å of the guest, in Å from it, as r²SCAN relaxed them. The saddle needn't lie beside the lowest form.", "space_group": "Fm-3m (225)", "conventional_cell_ang": [[3.94, 0.0, 0.0], [0.0, 3.94, 0.0], [0.0, 0.0, 3.94]], "supercell_ang": [[0.0, 0.0, 11.82], [11.82, 0.0, 0.0], [0.0, 11.82, 0.0]], "lowest_form": ["He 0.00 0.00 0.00", "Pt 0.00 1.27 1.27", "Pt 0.00 -1.27 -1.27", "Pt 2.03 -0.98 0.98", "Pt -2.03 -0.98 0.98", "Pt 2.03 0.99 -0.99", "Pt -2.03 0.99 -0.99", "Pt 0.00 -0.95 2.92", "Pt 0.00 -2.92 0.95", "Pt 0.00 2.92 -0.95", "Pt 0.00 0.95 -2.92", "Pt 2.02 1.00 3.00", "Pt 2.02 -3.00 -1.00", "Pt -2.02 1.00 3.00", "Pt -2.02 -3.00 -1.00", "Pt 2.02 3.00 1.00", "Pt 2.02 -1.00 -3.00", "Pt -2.02 3.00 1.00", "Pt -2.02 -1.00 -3.00", "Pt 3.95 0.99 0.99", "Pt 3.95 -0.99 -0.99", "Pt -3.96 0.99 0.99", "Pt -3.96 -0.99 -0.99", "Pt 0.00 3.06 3.06", "Pt 0.00 -3.06 -3.06"], "highest_saddle": ["He 0.00 0.00 0.00", "Pt -0.74 1.73 0.00", "Pt 1.73 -0.74 0.00", "Pt -0.57 -0.58 2.10", "Pt -0.57 -0.58 -2.10", "Pt -2.51 -0.53 0.00", "Pt -0.52 -2.51 0.00", "Pt 1.39 1.38 1.93", "Pt 1.39 1.38 -1.94", "Pt -2.52 1.44 1.99", "Pt -2.52 1.44 -2.00", "Pt 1.44 -2.52 1.99", "Pt 1.44 -2.53 -1.99", "Pt 1.42 3.40 0.00", "Pt 3.40 1.42 0.00", "Pt -0.55 3.46 2.02", "Pt 3.46 -0.55 2.02", "Pt -0.55 3.46 -2.02", "Pt 3.46 -0.55 -2.02", "Pt -2.51 -2.51 1.98", "Pt -2.51 -2.51 -1.98", "Pt -0.54 1.44 3.95", "Pt 1.44 -0.54 3.95", "Pt -0.54 1.44 -3.95", "Pt 1.44 -0.54 -3.95", "Pt -2.58 3.53 0.00", "Pt 3.53 -2.58 0.00"]}, "warnings_in_any_run_including_those_set_aside": {"cutoff_below_recommended": "The cutoff of 520 eV is below the recommended 700 eV.", "changed_orbitals": "An atom's p, d or f electrons moved to other orbitals or atoms between two SCF runs."}, "run_times": ["a stretch of the search, which is many r²SCAN relaxations and elastic bands, in our DFT code, 2 runs (109 atoms): 2,858 to 6,267 s each on 16 vCPUs (AMD EPYC).", "r²SCAN single point, at the higher cutoff and on the finer mesh, in our DFT code, 3 runs (109 atoms): 557 to 760 s each on 16 vCPUs (AMD EPYC)."]}